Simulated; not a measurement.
{"material": "A free film of wurtzite (P6₃mc) ZnO with (11-20) faces, 10 layers of cations thick, at its crystal's own lattice, with 1 × (HF taken up) on each face of the cell", "series": ["A free film of wurtzite (P6₃mc) ZnO with (11-20) faces, 10 layers of cations thick, at its crystal's own lattice, with both faces ended alike. What changes is the ending.", "A free film of a compound in the phase wurtzite (P6₃mc) with (11-20) faces, 10 layers of cations thick, at its crystal's own lattice, with 1 × (HF taken up) on each face of the cell. What changes is the compound.", "A free film of wurtzite (P6₃mc) ZnO with (11-20) faces, 10 layers of cations thick, at its crystal's own lattice, with n × (HF taken up) on each face of the cell. What changes is the number n."], "method": "Plane-wave PAW DFT in VASP 6.6.1, with static nuclei and a 600 eV cutoff, on a neutral periodic film of Zn20O20F2H2 with 14 Å of vacuum and a dipole correction. It was cut from the crystal's r²SCAN+rVV10 structure (indexed on a cell of 3.231, 3.231 and 5.200 Å at 90.0°, 90.0° and 120.0°), with a face of 5.200 × 5.596 Å at 90.0°. Energies are on a 2×3 k-mesh that is shifted off Γ. Levels are on a 4×4 one with Γ, which can miss a band's edge, and so are HSE06's energies, as differences from r²SCAN+rVV10's. One-shot HSE06 is HSE06's energy and levels on r²SCAN+rVV10's orbitals, without self-consistency. There is no vibrational energy, substrate or electrode. The learned potential PET-MAD, with an electrostatic term of ours, relaxed 580 arrangements of a face on 2 cuts of the crystal, with the inside held, and then 41 whole films. With its steps, r²SCAN+rVV10 relaxed 5 structures, and this is the lowest that keeps the phase. The others ended +0.07, +0.27, +0.27 and +0.28 eV from it. No larger cell was searched, and no other phase unless the film fell into it. Every atom was free, with no symmetry. The other functionals' values are single points on that structure and on its crystal's. By our own marks, a film keeps its phase if at most a twentieth of its middle layers' bonds break, as few are new, and as vectors they lie within 0.28 Å of the crystal's on average. A bond that moves by over 1.2 Å counts as broken.", "known_errors": ["We have no measured energy for this sort of ending.", "The crystals' ionisation energies in HSE06, one-shot or self-consistent, against 9 from photoemission on oxides and GaN: 7% off on average (our mark is 10%), and 3 are too large in size; the changes between them are 71% off (mark 50%), and 24 of 27 go the right way. This missed our marks.", "A search with twice the effort, from another seed, found a lower form, by over 0.02 J/m², in 3 of 34 films with an ending or moved ions that keep their phase. The largest gain was 0.09 J/m², or 8% of their mean surface energy.", "The records give the forms so found, but a film with no such start may have missed as much.", "With hydrogen on the faces, the levels depend on which of several nearly tied arrangements is lowest. In 33 of our first 94 watered films with several forms, those within 0.1 eV of each other differed by over 0.5 eV in the vacuum's step, and by up to 1.9 eV, or 30% of an ionisation energy.", "In PBEsol, Quantum ESPRESSO's energies for each area differ from VASP's by 1.1% on average, in 82 of our bare films.", "On average over the 27 of our bare ZnO films that had both, one-shot HSE06 differs from self-consistent HSE06 by 0.4% in the energy for each area, +0.32 eV (+5.0%) in the ionisation energy and +0.09 eV (+3.4%) in the gap."], "doubts": ["It was cut through a plane of cations, which left at least one face grooved or stepped, with its outer plane only partly filled. Its layers here are equal groups of cations in order of their heights as cut, and one may span two planes."], "thickness_at_the_crystal's_density_nm": 1.62, "r²SCAN+rVV10_phase": "Of the 48 bonds that its middle has as cut, it has broken 0, and it has made 0 new. As vectors they lie 0.03 Å from the crystal's. The coordination there is 4.0. So it keeps its phase.", "energies": {"about": "The film's energy over that of its crystal and the gases, for the area of its two faces, so it's their mean. The cell takes up 2 HF, as free molecules at 0 K.", "surface_energy_J_per_m2": {"r²SCAN+rVV10": 0.473, "r²SCAN": 0.335, "PBEsol": 0.322, "LDA": 0.355, "one-shot HSE06": 0.286, "spread_as_percent_of_the_main_value": 40}, "the_compound's_usual_phase": "wurtzite (P6₃mc)", "the_film's_energy_over_that_phase's_crystal_and_the_gases_meV_per_cation": {"r²SCAN+rVV10": 85.8, "r²SCAN": 60.9, "PBEsol": 58.5, "LDA": 64.5, "one-shot HSE06": 51.9}, "coverage": "3.44 × (HF taken up) per nm²", "energy_of_the_change_from_the_bare_film_eV": {"for": "each (HF taken up)", "r²SCAN+rVV10": -1.593, "r²SCAN": -1.507, "PBEsol": -1.315, "LDA": -1.569, "one-shot HSE06": -1.369, "methods_agree_on_the_sign": "yes"}}, "r²SCAN+rVV10_stress": {"about": "The film's stress beyond its crystal's, as the mean of its two faces. It's positive where a face would shrink, and x is along the cell's first axis.", "surface_stress_N_per_m": {"xx": 0.78, "yy": -0.24, "xy": -0.01}}, "r²SCAN+rVV10_polarisation": {"cations'_mean_shift_against_the_anions_along_x_y_and_the_normal_A": {"in_the_crystal": [0.624, 0.0, 0.0], "in_the_film's_middle": [0.622, 0.0, 0.001]}, "about_that_shift": "The film's is the crystal's, plus the mean change in each middle cation's offset from the centre of the 5 anions that are its nearest in the unstrained crystal.", "that_shift_in_the_middle_along_the_crystal's_as_percent_of_it": 100}, "levels_eV": {"the_top's_vacuum_over_the_bottom's": {"r²SCAN+rVV10": -0.01, "r²SCAN": -0.01, "PBEsol": -0.01, "LDA": -0.01}, "about_the_edges": "Against the vacuum beside each face. The film's own edges are its last filled and first empty levels, wherever in the film they lie. The crystal's edges are those of the bulk, placed by the mean potential at the middle layers' cations, so they leave out surface states and confinement.", "the_film's_own_edges": {"r²SCAN+rVV10": {"top": {"ionisation_energy": 6.2, "electron_affinity": 4.71}, "bottom": {"ionisation_energy": 6.21, "electron_affinity": 4.72}, "gap": 1.49}, "one-shot HSE06": {"top": {"ionisation_energy": 7.26, "electron_affinity": 4.42}, "bottom": {"ionisation_energy": 7.27, "electron_affinity": 4.43}, "gap": 2.84}}, "the_crystal's_edges": {"r²SCAN+rVV10": {"top": {"ionisation_energy": 6.17, "electron_affinity": 4.98}, "bottom": {"ionisation_energy": 6.18, "electron_affinity": 4.99}, "gap": 1.19}, "one-shot HSE06": {"top": {"ionisation_energy": 7.23, "electron_affinity": 4.65}, "bottom": {"ionisation_energy": 7.24, "electron_affinity": 4.66}, "gap": 2.58}}, "change_in_the_crystal's_ionisation_energy_from_the_bare_film_as_the_faces'_mean": {"r²SCAN+rVV10": -0.08, "one-shot HSE06": -0.08, "methods_agree_on_the_sign": "yes"}}, "r²SCAN+rVV10_structure": {"about": "Coordinations are Hoppe's effective ones, with their weighted bond lengths. An anion's charge is Bader's, with its hydrogens'. A face's anions are those down to 1.2 Å under its outer layer of cations.", "space_group_within_0.05_A": "P2_1", "its_cut_leaves_two_like_faces": true, "the_crystal": {"coordination": 4.0, "bond_A": 1.969, "bader_charge_e": 1.27, "anions": ["2 O on 4 cations at 1.97 Å, -1.27 e"]}, "layers_of_cations_from_the_top": {"coordination": [3.5, 4.0, 4.0, 4.0, 4.0, 4.0, 4.0, 4.0, 4.0, 3.5], "bond_A": [1.928, 1.963, 1.97, 1.97, 1.97, 1.97, 1.97, 1.969, 1.963, 1.928], "bader_charge_e": [1.29, 1.28, 1.27, 1.27, 1.27, 1.27, 1.27, 1.27, 1.28, 1.29]}, "each_face's_anions_and_any_foreign_ones_inside": {"top": ["1 F on 2 cations at 1.95 Å, -0.75 e", "1 O on 3 cations at 1.91 Å, -1.24 e", "1 O on 4 cations at 1.96 Å, -1.26 e", "1 OH on 2 cations at 1.93 Å, -0.59 e"], "bottom": ["1 F on 2 cations at 1.95 Å, -0.75 e", "1 O on 3 cations at 1.91 Å, -1.24 e", "1 O on 4 cations at 1.96 Å, -1.26 e", "1 OH on 2 cations at 1.93 Å, -0.60 e"]}, "cell_A": [[5.2, 0.0, 0.0], [0.0, 5.596, 0.0], [0.0, 0.0, 30.1]], "fractional_positions": {"O": "0.8479 0.6962 0.7668; 0.3783 0.8317 0.7159; 0.8752 0.1842 0.7145; 0.8784 0.6770 0.6619; 0.3769 0.3353 0.6613; 0.3780 0.8333 0.6079; 0.8759 0.1701 0.6069; 0.8773 0.6689 0.5539; 0.3769 0.3335 0.5536; 0.3772 0.8328 0.5004; 0.8772 0.1677 0.4996; 0.8777 0.6669 0.4463; 0.3782 0.3316 0.4461; 0.3778 0.8305 0.3930; 0.8798 0.1672 0.3921; 0.8796 0.6654 0.3387; 0.3810 0.3239 0.3382; 0.3784 0.8170 0.2856; 0.8813 0.1695 0.2841; 0.3515 0.3054 0.2332", "F": "0.3515 0.3225 0.7659; 0.8552 0.6792 0.2341", "H": "0.6642 0.6943 0.7601; 0.1678 0.3075 0.2398", "Zn": "0.0025 0.4015 0.7574; 0.0121 0.8557 0.7146; 0.5000 0.1512 0.7129; 0.4968 0.6707 0.6632; 0.9981 0.3455 0.6587; 0.9983 0.8364 0.6075; 0.4952 0.1670 0.6075; 0.4971 0.6673 0.5544; 0.9970 0.3356 0.5530; 0.9972 0.8343 0.5000; 0.4972 0.1662 0.5000; 0.4978 0.6648 0.4470; 0.9979 0.3333 0.4456; 0.9971 0.8336 0.3926; 0.5001 0.1640 0.3925; 0.5009 0.6552 0.3413; 0.9994 0.3301 0.3368; 0.0032 0.8501 0.2872; 0.5150 0.1456 0.2854; 0.5063 0.6001 0.2426"}}, "notes_on_the_results": {"doubts": ["It lies on another cut of the crystal than the one that breaks the fewest bonds, on which it ended higher or left its phase. Like films may lie on either cut, and a difference between them can be mainly due to that.", "The bare film that its change counts from lies on another cut of the crystal, so that change includes rearranging the film from one cut to the other."]}, "run_times": ["a crystal's r²SCAN+rVV10 relaxation in VASP, with steps from PET-MAD (4 atoms): 283 s on 8 vCPUs (AMD EPYC).", "a search of the faces with the learned potential PET-MAD, 6 runs (40 to 44 atoms): 84 to 261 s each on 16 vCPUs (AMD EPYC, Intel Xeon).", "a film's r²SCAN+rVV10 relaxation in VASP, with steps from PET-MAD, 6 runs (40 to 44 atoms): 681 to 2,115 s each on 16 vCPUs (AMD EPYC, Intel Xeon).", "relaxations with the learned potential PET-MAD, 2 runs (44 atoms): 16 to 18 s each on 8 vCPUs (AMD EPYC).", "a film's single points in VASP, in r²SCAN+rVV10, r²SCAN, PBEsol and the LDA, with Bader's charges by critic2, 2 runs (40 to 44 atoms): 843 to 1,045 s each on 16 vCPUs (AMD EPYC, Intel Xeon).", "a film's one-shot HSE06 single point in VASP, after one in r²SCAN+rVV10 (44 atoms): 984 s on 32 vCPUs (AMD EPYC).", "a crystal's single points in VASP, in r²SCAN+rVV10, r²SCAN, PBEsol and the LDA, with Bader's charges by critic2, 2 runs (4 atoms): 226 to 258 s each on 8 vCPUs (AMD EPYC, Intel Xeon).", "a crystal's one-shot HSE06 single point in VASP, after one in r²SCAN+rVV10, 2 runs (4 atoms): 329 to 370 s each on 8 vCPUs (AMD EPYC, Intel Xeon).", "a film's one-shot HSE06 single point in VASP, after one in r²SCAN+rVV10 (40 atoms): 1,879 s on 16 vCPUs (AMD EPYC).", "a molecule's r²SCAN+rVV10 relaxation in VASP, and its single points in the other functionals (2 atoms): 496 s on 16 vCPUs (AMD EPYC)."]}